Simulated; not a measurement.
{"material": "amorphous SiO₂/largely crystalline HfO₂ with an oxide layer of Ho, at 10.9×10¹⁴ cations/cm²", "family": "thinner and thicker dipole layers between amorphous silica and largely crystalline hafnia", "design": {"dopant": "Ho", "codopant": null, "share": 50, "cations": 12}, "added_cations_1e14_per_cm2": {"Ho": 10.88}, "method": "Learned potentials made this structure. NEP89 quenched the two films, and PET-MAD relaxed them, and then, with every mass set to 25 u, melted the middle of the stack at 5000 K, held it at 3200 K for 4.5 ps, cooled it to 1400 K in 9 ps and then to 100 K, and relaxed it. r²SCAN in our DFT code at 500 eV (PAW, Γ point, dipole correction) then relaxed it for up to 12 steps, towards 0.12 eV/Å. Atoms tagged 0 stayed where the potentials put them, and those tagged 2 moved as one body. The undoped stacks' and crystalline oxides' values were calculated beforehand in our DFT code, with the same PAW files. A threshold shift is the vacuum step of a blank, which is the same stack with a layer of HfO₂, less this stack's. The learned potential is poor for open 4f shells, so it melted Y in place of Ho, and only the DFT relaxation tells the two apart. There Ho is trivalent, with its 4f electrons held in the core, so their levels are left out of the gap. The blank's layer has as many cations as this one. What HSE06 adds to the blank is taken from a blank with eight. No cell was tested for whether bonds still join the silica to the hafnia.", "check_against_measurements": "At this dose the method failed its check. With La, Al and Y, mean shifts from the blank were 0.37 V off, where predicting no shift gives 0.29, though the three came out in the measured order. From the stack with no layer, which wasn't the check's zero, they were 0.20 V off. The measured values were interpolated or scaled from other doses, and the other elements and quantities are unchecked at this one. No measured shift was compared for Ho.", "limits": "There is no silicon channel, gate metal or fixed charge, and the layer was put at the interface by hand. The potentials have no explicit long-range electrostatics. PET-MAD's energies favour large dipoles more than r²SCAN's do, so it probably exaggerates differences between layers. The slab's free faces can set its gap. The melt's height is fixed by an assumed volume for each oxide, which the added thickness mostly repeats.", "note": "This is one small glass. Its step scatters from glass to glass by 0.6 to 1.2 V, depending on the layer, so only the mean of many is a prediction. A state's shares are as our DFT code divides it among the atoms, and another division would give other shares.", "caution": "Some of these results are doubtful; see the notes after them.", "zero_of_the_shifts": "The blank only adds HfO₂ to HfO₂, which should shift nothing, yet its vacuum step lies 0.41 ± 0.05 V from that of the stack with no layer, for an unknown cause. So the zero of these shifts is unsure by about that much, and those from the blank were mostly more negative than the measured ones.", "threshold_shift_of_all_cells_V": {"mean": -0.715, "standard_error": 0.075, "cells": 128, "mean_from_the_stack_with_no_layer": -0.305}, "r2SCAN": {"vacuum_step_hafnia_less_silica_eV": -0.285, "slab_gap_eV": 3.708, "highest_filled_state_shares": {"O": 0.95, "Si": 0.0, "Hf": 0.05, "Ho": 0.0}, "lowest_empty_state_shares": {"O": 0.63, "Si": 0.34, "Hf": 0.01, "Ho": 0.02}, "threshold_shift_V": -1.061, "largest_force_left_eV_per_angstrom": 0.068, "dopants": {"Ho": {"effective_coordination_number": 5.74, "oxygen_bond_angstrom": 2.29, "share_of_its_oxygens_on_Si": 0.4, "share_of_its_oxygens_on_Hf": 0.58}}, "Si_O_Si_bridges": 40, "oxygens_on_one_Si": 15, "O_O_bonds": 0}, "HSE06_on_that_structure": {"vacuum_step_hafnia_less_silica_eV": -0.397, "slab_gap_eV": 4.702}, "structure_from_the_learned_potentials": {"cell_angstrom": [10.5, 10.5, 30.0], "elements": "O Si Si Si O O O Si O O O O O O O Si O O Si Si O O Si O O Si O O Si O Si O Si O Si O O O Si O O O O O Si Si O O O Si O O O O Si O O Si O O O O O Si O Si O Si Si Si O O O O Hf O O O Hf Hf O Hf O Hf Hf O O Hf O O O O Hf O O O O Hf Hf O O O Hf O O Hf O O O O Hf O Hf Hf O O Hf Hf Hf O O O O O O O O O Hf O O Hf Hf Hf Hf O O O O Hf O O O O Ho O O Ho O O O O O Ho Ho O O Ho Ho Ho Ho O O O Ho O Ho O Ho Ho O O O O", "tags": "000101011001010100111011011100010111100000010000100101010111101011000101121212111112222212121112122222221121222112121211212212111121221211222111111111111111111111111111111111", "positions_angstrom": [[7.743, 0.365, 5.345], [9.655, 6.299, 7.964], [7.18, 1.645, 6.22], [8.684, 6.227, 11.002], [1.966, 5.513, 5.547], [2.764, 3.885, 9.519], [10.245, 7.582, 7.179], [1.905, 9.292, 10.053], [2.342, 0.462, 10.591], [6.762, 8.245, 5.15], [7.498, 1.3, 7.798], [7.244, 10.073, 14.628], [8.402, 5.485, 7.313], [5.839, 1.744, 14.67], [0.429, 5.288, 7.885], [6.305, 10.498, 11.407], [3.124, 0.401, 6.571], [3.268, 7.054, 7.309], [4.788, 5.035, 15.328], [3.364, 4.202, 10.985], [7.027, 6.427, 10.994], [9.973, 4.476, 5.593], [5.459, 6.142, 10.87], [8.927, 4.715, 11.463], [5.882, 6.712, 7.138], [9.692, 7.398, 13.679], [4.956, 4.578, 11.014], [7.077, 10.254, 9.961], [1.796, 0.036, 7.441], [5.55, 1.588, 6.02], [4.544, 6.226, 7.896], [2.479, 8.108, 10.912], [3.195, 3.532, 7.988], [9.252, 6.612, 9.507], [7.119, 1.065, 14.007], [7.206, 1.083, 12.308], [10.424, 8.732, 14.277], [1.057, 1.199, 8.336], [6.973, 10.341, 8.347], [4.412, 6.795, 5.011], [4.245, 4.676, 7.514], [9.366, 8.758, 5.159], [4.045, 2.17, 8.096], [3.171, 2.788, 11.837], [7.913, 9.271, 5.74], [8.308, 4.665, 5.916], [7.144, 5.593, 5.112], [2.264, 9.379, 8.487], [8.496, 2.004, 14.206], [2.872, 6.86, 5.732], [5.365, 10.351, 7.989], [4.624, 6.958, 12.043], [7.734, 9.245, 7.388], [0.35, 9.803, 10.137], [6.051, 6.814, 5.526], [10.428, 1.963, 10.682], [7.751, 3.126, 5.89], [3.43, 1.138, 11.746], [8.174, 7.427, 14.352], [2.418, 7.487, 13.47], [4.818, 3.655, 16.26], [1.903, 3.441, 6.976], [9.436, 7.243, 12.058], [0.908, 4.65, 6.453], [2.53, 5.48, 11.581], [2.969, 6.993, 12.067], [0.64, 10.018, 6.47], [0.274, 8.526, 5.979], [4.538, 0.976, 7.138], [0.723, 0.902, 9.901], [1.712, 7.989, 5.341], [4.865, 0.783, 11.127], [2.247, 2.702, 18.624], [2.171, 5.821, 23.168], [10.178, 2.205, 20.938], [10.144, 2.326, 22.961], [6.208, 0.588, 21.306], [2.172, 9.322, 23.171], [5.048, 2.247, 20.841], [5.465, 5.879, 20.804], [10.329, 6.063, 14.396], [9.389, 5.843, 20.845], [7.331, 5.179, 17.508], [3.638, 9.32, 24.568], [6.302, 0.577, 23.466], [7.417, 2.328, 23.169], [4.889, 5.826, 22.984], [6.302, 7.575, 23.466], [9.78, 3.702, 16.488], [4.932, 0.574, 24.941], [8.886, 3.864, 21.007], [7.748, 4.077, 24.985], [10.216, 2.106, 15.379], [1.054, 0.874, 21.288], [1.016, 4.118, 21.314], [7.414, 9.327, 23.171], [9.951, 5.322, 19.018], [3.637, 2.32, 24.568], [8.894, 2.325, 24.549], [10.186, 7.576, 24.916], [7.746, 0.578, 24.984], [10.143, 5.824, 22.961], [3.636, 5.82, 24.566], [4.889, 9.326, 22.985], [6.503, 8.001, 16.693], [9.22, 0.688, 18.301], [2.489, 7.57, 24.984], [10.049, 2.534, 18.899], [2.49, 4.07, 24.984], [4.933, 7.572, 24.941], [1.058, 0.57, 23.449], [3.883, 4.467, 20.472], [2.257, 5.671, 20.803], [1.057, 4.07, 23.446], [3.727, 0.69, 20.516], [2.489, 0.57, 24.989], [7.394, 7.041, 18.316], [8.894, 5.824, 24.548], [0.741, 4.031, 18.036], [9.092, 7.154, 17.113], [10.188, 4.072, 24.917], [0.762, 7.072, 20.952], [10.185, 0.575, 24.917], [4.933, 4.074, 24.942], [0.515, 2.923, 13.677], [4.89, 2.327, 22.985], [8.804, 0.676, 20.382], [9.582, 0.441, 16.314], [4.381, 9.085, 20.787], [3.672, 7.163, 21.067], [2.172, 2.319, 23.17], [7.56, 9.472, 20.401], [1.057, 7.571, 23.446], [8.893, 9.325, 24.549], [2.473, 0.662, 18.905], [7.416, 5.826, 23.169], [1.862, 4.252, 16.364], [5.446, 2.817, 18.95], [7.747, 7.575, 24.983], [6.302, 4.076, 23.467], [10.142, 9.325, 22.961], [6.17, 5.63, 14.751], [6.157, 3.94, 21.382], [5.786, 9.16, 19.35], [5.606, 1.657, 16.915], [8.7, 7.817, 20.181], [1.893, 8.031, 16.649], [2.663, 2.74, 14.351], [7.62, 1.82, 17.757], [4.203, 8.944, 15.216], [6.175, 7.823, 21.394], [2.993, 0.658, 13.198], [5.209, 6.4, 18.842], [8.392, 5.52, 15.684], [3.935, 4.539, 18.144], [2.923, 8.97, 19.277], [2.029, 5.664, 18.787], [2.142, 9.572, 14.866], [8.609, 8.999, 15.98], [9.348, 2.847, 12.253], [0.908, 8.04, 18.711], [4.79, 6.58, 9.453], [7.4, 5.765, 20.048], [4.058, 6.127, 16.356], [4.343, 8.332, 17.351], [3.598, 4.773, 14.218], [1.961, 6.187, 15.309], [3.871, 0.368, 17.509], [7.765, 3.692, 19.048], [5.936, 8.13, 14.162], [6.06, 9.199, 12.254], [1.562, 1.236, 15.511], [0.652, 10.262, 18.539], [8.17, 9.488, 18.368]]}, "structure_after_r2SCAN": {"cell_angstrom": [10.5, 10.5, 30.0], "elements": "O Si Si Si O O O Si O O O O O O O Si O O Si Si O O Si O O Si O O Si O Si O Si O Si O O O Si O O O O O Si Si O O O Si O O O O Si O O Si O O O O O Si O Si O Si Si Si O O O O Hf O O O Hf Hf O Hf O Hf Hf O O Hf O O O O Hf O O O O Hf Hf O O O Hf O O Hf O O O O Hf O Hf Hf O O Hf Hf Hf O O O O O O O O O Hf O O Hf Hf Hf Hf O O O O Hf O O O O Ho O O Ho O O O O O Ho Ho O O Ho Ho Ho Ho O O O Ho O Ho O Ho Ho O O O O", "tags": "000101011001010100111011011100010111100000010000100101010111101011000101121212111112222212121112122222221121222112121211212212111121221211222111111111111111111111111111111111", "positions_angstrom": [[7.743, 0.365, 5.345], [9.655, 6.299, 7.964], [7.18, 1.645, 6.22], [8.616, 6.272, 10.949], [1.966, 5.513, 5.547], [2.738, 3.876, 9.496], [10.245, 7.582, 7.179], [1.849, 9.31, 10.036], [2.238, 0.478, 10.594], [6.762, 8.245, 5.15], [7.498, 1.3, 7.798], [7.09, 10.113, 14.454], [8.402, 5.485, 7.313], [5.676, 1.78, 14.429], [0.429, 5.288, 7.885], [6.205, 10.497, 11.318], [3.124, 0.401, 6.571], [3.268, 7.054, 7.309], [4.622, 5.034, 15.014], [3.317, 4.219, 10.967], [6.965, 6.475, 10.961], [9.973, 4.476, 5.593], [5.403, 6.16, 10.872], [8.842, 4.768, 11.421], [5.882, 6.712, 7.138], [9.603, 7.455, 13.525], [4.91, 4.592, 11.006], [7.066, 10.228, 9.935], [1.796, 0.036, 7.441], [5.55, 1.588, 6.02], [4.544, 6.226, 7.896], [2.441, 8.113, 10.84], [3.195, 3.532, 7.988], [9.198, 6.634, 9.461], [6.99, 1.107, 13.844], [7.113, 1.097, 12.16], [10.294, 8.793, 14.139], [1.057, 1.199, 8.336], [6.973, 10.341, 8.347], [4.412, 6.795, 5.011], [4.245, 4.676, 7.514], [9.366, 8.758, 5.159], [4.045, 2.17, 8.096], [3.111, 2.802, 11.798], [7.913, 9.271, 5.74], [8.308, 4.665, 5.916], [7.144, 5.593, 5.112], [2.264, 9.379, 8.487], [8.337, 2.073, 14.035], [2.872, 6.86, 5.732], [5.365, 10.351, 7.989], [4.538, 6.966, 12.024], [7.734, 9.245, 7.388], [0.288, 9.794, 10.079], [6.051, 6.814, 5.526], [10.269, 1.964, 10.55], [7.751, 3.126, 5.89], [3.37, 1.158, 11.708], [8.055, 7.448, 14.126], [2.253, 7.519, 13.35], [4.54, 3.613, 15.898], [1.903, 3.441, 6.976], [9.408, 7.329, 11.906], [0.908, 4.65, 6.453], [2.449, 5.513, 11.45], [2.883, 6.999, 11.998], [0.64, 10.018, 6.47], [0.274, 8.526, 5.979], [4.538, 0.976, 7.138], [0.642, 0.899, 9.874], [1.712, 7.989, 5.341], [4.773, 0.795, 11.018], [2.059, 2.708, 18.311], [1.985, 5.821, 22.767], [9.989, 2.211, 20.553], [9.958, 2.326, 22.56], [6.02, 0.578, 20.907], [1.986, 9.322, 22.77], [4.854, 2.26, 20.449], [5.285, 5.876, 20.425], [10.222, 6.109, 14.22], [9.19, 5.84, 20.479], [7.129, 5.181, 17.155], [3.452, 9.32, 24.167], [6.116, 0.578, 23.065], [7.232, 2.329, 22.768], [4.704, 5.827, 22.583], [6.116, 7.576, 23.066], [9.581, 3.774, 16.193], [4.747, 0.574, 24.54], [8.688, 3.856, 20.622], [7.562, 4.078, 24.584], [10.083, 2.142, 15.158], [0.892, 0.889, 20.858], [0.83, 4.121, 20.918], [7.229, 9.327, 22.77], [9.762, 5.307, 18.67], [3.452, 2.32, 24.167], [8.709, 2.326, 24.148], [10.001, 7.576, 24.515], [7.56, 0.579, 24.583], [9.957, 5.825, 22.56], [3.451, 5.821, 24.165], [4.704, 9.326, 22.584], [6.332, 7.996, 16.364], [9.003, 0.688, 17.974], [2.304, 7.57, 24.583], [9.848, 2.529, 18.515], [2.304, 4.071, 24.583], [4.747, 7.572, 24.54], [0.872, 0.571, 23.048], [3.694, 4.467, 20.104], [2.08, 5.676, 20.427], [0.872, 4.071, 23.045], [3.553, 0.689, 20.153], [2.303, 0.57, 24.588], [7.21, 7.038, 17.97], [8.709, 5.825, 24.148], [0.57, 4.038, 17.714], [8.908, 7.142, 16.818], [10.002, 4.072, 24.516], [0.584, 7.076, 20.563], [9.999, 0.576, 24.516], [4.747, 4.074, 24.541], [0.386, 2.882, 13.447], [4.705, 2.328, 22.584], [8.617, 0.669, 20.051], [9.402, 0.463, 16.018], [4.186, 9.099, 20.431], [3.487, 7.164, 20.689], [1.986, 2.32, 22.769], [7.36, 9.468, 20.042], [0.871, 7.572, 23.045], [8.708, 9.325, 24.148], [2.235, 0.66, 18.595], [7.231, 5.826, 22.768], [1.69, 4.196, 16.01], [5.251, 2.864, 18.564], [7.562, 7.575, 24.582], [6.116, 4.077, 23.066], [9.957, 9.326, 22.56], [6.028, 5.593, 14.464], [5.968, 3.93, 20.988], [5.564, 9.148, 18.966], [5.38, 1.645, 16.624], [8.5, 7.808, 19.844], [1.771, 8.032, 16.407], [2.529, 2.79, 14.266], [7.395, 1.8, 17.442], [4.056, 8.943, 15.007], [5.991, 7.826, 20.998], [2.929, 0.673, 13.149], [5.007, 6.39, 18.484], [8.236, 5.521, 15.377], [3.76, 4.537, 17.807], [2.708, 8.982, 18.96], [1.855, 5.659, 18.402], [2.022, 9.626, 14.748], [8.462, 9.015, 15.733], [9.191, 2.849, 12.102], [0.74, 8.067, 18.408], [4.756, 6.591, 9.442], [7.212, 5.748, 19.682], [3.918, 6.114, 16.068], [4.17, 8.31, 17.097], [3.416, 4.838, 13.916], [1.813, 6.214, 15.099], [3.638, 0.361, 17.186], [7.597, 3.706, 18.66], [5.799, 8.14, 14.03], [5.922, 9.195, 12.132], [1.402, 1.263, 15.362], [0.432, 10.235, 18.194], [7.974, 9.478, 18.03]]}, "notes_on_the_results": {"known_limit": "Where our DFT code holds a lanthanide's 4f shell in the core, it uses pslibrary's PAW files with an added f projector. That projector was set by agreement with VASP, so a repeat in VASP isn't wholly independent. "}, "run_times": ["melt and quench of 2 cells with the learned potential PET-MAD, 64 runs (174 atoms): 2,765 to 5,926 s each on 4 vCPUs (AMD EPYC, Intel Xeon).", "r²SCAN relaxation in our DFT code, 128 runs (174 atoms): 174 to 1,104 s each on 16 vCPUs (AMD EPYC, Intel Xeon).", "HSE06 single point in our DFT code, 4 runs (174 atoms): 585 to 1,023 s each on 16 vCPUs (AMD EPYC, Intel Xeon)."]}